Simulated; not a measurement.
{"formula": "Ca2MgSi2O7", "space_group": "P-42_1m", "property": "the electronic and static permittivities, Born charges and optical vibrations at Γ", "method": {"name": "the dielectric response, starting from the crystal as relaxed in r²SCANh", "program": "our DFT code", "run_in": "r²SCANh", "as_run": ["Our DFT code calculated the response to a field and the vibrations at Γ by perturbation theory in r²SCANh, for the relaxed crystal. The force constants come from a coarser k-mesh than usual, and are corrected by the change that r²SCAN shows between the two."], "by_quantity": ["birefringence: r²SCANh, of the electrons alone, at long wavelengths; in size", "refractive index: r²SCANh, of the electrons alone, at long wavelengths"], "in_general": "Perturbation theory gives the electronic permittivity and, except in most magnets, the Born charges. Where it can't take the ground state's functional, another stands in. Harmonic vibrations give the ions' part. Against measurements, r²SCAN's electronic permittivity was typically 5% off (HSE06's 2%), at worst 31% high or 66% low, and the top frequency 3%. Across 120 crystals, r²SCAN's static permittivity was typically 4% off below 20, and 21% above. Our DFT code gives the electrons' response and force constants. A repeat uses VASP. Our own scripts take slopes where runs give only forces or Berry phases, impose symmetry and sum rules, find the modes, and apply Gonze and Lee's formulas."}, "notes": ["Our DFT code calculated the response to a field and the vibrations at Γ by perturbation theory in r²SCANh, for the relaxed crystal. The force constants come from a coarser k-mesh than usual, and are corrected by the change that r²SCAN shows between the two."], "values": {"electronic_permittivity": 2.67, "static_permittivity": 10.4, "refractive_index": 1.635, "birefringence": 0.008, "lowest_optical_vibration_at_Γ_in_cm⁻¹": 44, "highest_vibration_at_Γ_without_the_longitudinal_shift_in_cm⁻¹": 1039, "highest_vibration_at_Γ_with_the_longitudinal_shift_in_cm⁻¹": 1109}, "structure": {"cell": {"a": 7.807, "c": 4.976}, "sites": [["Ca", "4e", 0.1682, 0.6682, 0.4956], ["Mg", "2a", 0, 0, 0], ["Si", "4e", 0.3592, 0.8592, 0.0688], ["O", "2c", 0, 0.5, 0.8147], ["O", "4e", 0.3583, 0.8583, 0.7479], ["O", "8f", 0.0819, 0.1849, 0.7819]], "relaxed_in": "r²SCANh", "starting_structure": "a calculated one from the Materials Project"}, "notes_on_the_results": {"notes": ["Electronic permittivity ε∞, with the ions held: 2.66 in the plane of a and b and 2.69 along c, with a mean of 2.67. Well below the gap and above the vibrations, the mean gives a refractive index of 1.635, and the birefringence is 0.008, with the higher index for a field along c.", "Born charges in e, as means over directions: Ca +2.38 (principal values +2.10, +2.37 and +2.69), Mg +1.93 (principal values +1.61, +2.08 and +2.08), Si +2.83, O1 −1.88 (principal values −2.78, −1.55 and −1.32), O2 −1.75 (principal values −2.22, −1.61 and −1.43), O3 −1.74 (principal values −2.02, −1.69 and −1.53).", "Static permittivity, with the ions free and the cell held: 12.2 in the plane of a and b and 6.96 along c, with a mean of 10.4. Of the 7.77 that the ions add to the mean, 4.11 comes from the vibration at 128 cm⁻¹ (kinetic energy 49% Ca and 41% O). The lowest vibration that adds 0.1 or more is at 71 cm⁻¹ (55% O and 30% Ca), and adds 0.34. The polar vibrations' mean frequency, weighted by what each adds and taken over inverse squares, is 145 cm⁻¹.", "Optical vibrations at Γ, without the longitudinal shift, run from 44 to 1039 cm⁻¹, and number 69. The lowest one's kinetic energy is 49% Ca and 47% O, and the highest one's 76% O and 23% Si. With the field that a long polar wave brings, the highest frequency in any direction is 1109 cm⁻¹, and that vibration's kinetic energy is 52% O and 48% Si."]}, "run_times": {"this_calculation": ["Our DFT code, r²SCANh DFPT Γ-point phonons with their ground state (24 atoms, 16 k-points): 32 min on 16 vCPUs (Intel Xeon).", "Our DFT code, r²SCAN DFPT Γ-point phonons with their ground state, 2 runs (24 atoms): 3.3 min (16 k-points) and 5.3 min (45 k-points) on 16 vCPUs (Intel Xeon).", "Our DFT code, r²SCANh single point (24 atoms, 8 k-points): 40 s on 16 vCPUs (Intel Xeon).", "Our DFT code, r²SCANh DFPT permittivity and Born charges with their ground state (24 atoms, 8 k-points): 2.5 min on 16 vCPUs (Intel Xeon).", "Together these used 12 vCPU-hours."]}}